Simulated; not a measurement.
{"formula": "Tl2Mn3S6", "space_group": "C2/m", "property": "Bader charges", "method": {"name": "r²SCAN, with Bader's analysis of the density", "program": "our DFT code", "known_error": "In our tests on over 100 crystals, our DFT code's and VASP's mean charges of an element differed by 0.01 e in the median, and by about 0.3 e at most, in perchlorates, where our DFT code's match a calculation with all the electrons."}, "notes": ["A Bader charge is not an oxidation state: in a salt it's usually smaller, and in an alloy it also counts how the atoms share the space.", "Our own script averages the atoms' charges, and gives any maximum of the density on a bond between two like atoms of a non-metal or metalloid to those atoms.", "Electrons between the atoms, as in an electride, count as an atom's unless the density has a maximum there.", "The values leave out spin–orbit coupling.", "The remaining notes are on the crystal's structure and ground state.", "Without a U, r²SCAN can turn an insulating sulfide or selenide with moments into a metal, as r²SCAN did GaV₄S₈ in our tests, though most such metals had no gap in HSE06 either.", "r²SCAN can give a metal moments that are too large, or that the real one lacks, and can choose the wrong order."], "structure": {"cell": {"a": 6.109, "b": 10.599, "c": 7.689, "beta": 105.54}, "sites": [["Tl", "4g", 0, 0.1661, 0], ["Mn", "2c", 0, 0, 0.5], ["Mn", "4h", 0, 0.3311, 0.5], ["S", "4i", 0.2741, 0, 0.3254], ["S", "8j", 0.2274, 0.1659, 0.6791]], "relaxed_in": "r²SCAN", "starting_structure": "a calculated one from the Alexandria database"}, "values": {"mean_charges_e": {"Tl": 0.61, "Mn": 1.35, "S": -0.88}, "mean_basin_volumes_Å3": {"Tl": 29.0, "Mn": 9.8, "S": 24.8}}, "ground_state": {"method": "r²SCAN", "program": "our DFT code", "energy_above_hull_meV_per_atom": 4, "magnetic_order": "ferromagnetic"}, "run_times": {"this_property": ["Our DFT code, r²SCAN single point with Bader charges (11 atoms, 448 k-points, spin-polarised): 48 s on 16 vCPUs (Intel Xeon)."]}}